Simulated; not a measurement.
{"formula": "MgAl5S8", "space_group": "F-43m", "property": "Bader charges", "method": {"name": "r²SCAN, with Bader's analysis of the density", "program": "our DFT code", "known_error": "In our tests on over 100 crystals, our DFT code's and VASP's mean charges of an element differed by 0.01 e in the median, and by about 0.3 e at most, in perchlorates, where our DFT code's match a calculation with all the electrons."}, "notes": ["Sites are numbered by element in the order of the structure's list, and are given only where an element's atoms differ by 0.05 e or more.", "A Bader charge is not an oxidation state: in a salt it's usually smaller, and in an alloy it also counts how the atoms share the space.", "Our own script averages the atoms' charges, and gives any maximum of the density on a bond between two like atoms of a non-metal or metalloid to those atoms.", "Electrons between the atoms, as in an electride, count as an atom's unless the density has a maximum there."], "values": {"mean_charges_e": {"Mg": 1.67, "Al": 2.3, "S": -1.65}, "charges_of_unlike_sites_e": {"Al1": 2.25, "Al2": 2.32}, "mean_basin_volumes_Å3": {"Mg": 6.0, "Al": 5.2, "S": 28.2}}, "structure": {"cell": {"a": 10.106}, "sites": [["Mg", "4a", 0, 0, 0], ["Al", "4c", 0.25, 0.25, 0.25], ["Al", "16e", 0.6279, 0.6279, 0.6279], ["S", "16e", 0.3827, 0.3827, 0.3827], ["S", "16e", 0.8642, 0.8642, 0.8642]], "relaxed_in": "r²SCAN", "starting_structure": "a calculated one from the Alexandria database"}, "ground_state": {"method": "r²SCAN", "program": "our DFT code", "energy_above_hull_meV_per_atom": 76, "magnetic_order": "none"}, "notes_on_the_results": {"notes": ["The remaining notes are on the crystal's structure and ground state.", "The ground state's Fermi level lies about 0.8 eV above a gap of about 2.7 eV, with 1 electron between them for every 14 atoms."]}, "run_times": {"this_property": ["Our DFT code, r²SCAN single point with Bader charges (14 atoms, 7×7×7 k-mesh): 20 s on 4 vCPUs (AMD EPYC)."]}}